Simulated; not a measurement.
{"formula": "NaYS2", "space_group": "R-3m", "property": "lattice thermal conductivity", "of": {"temperature_K": 600}, "method": {"name": "the phonons' Boltzmann equation with three-phonon, four-phonon and isotope scattering, and wave-like tunnelling between branches, on forces from r²SCAN", "program": "The DFT code, phono3py 4.13 and FourPhonon 1.3, with our own scripts for the force constants", "known_error": "In our test of r²SCAN near 300 K on 7 crystals with such strongly damped phonons, it was typically a factor of 1.4 from the measured value, and mostly too low."}, "notes": ["The conductivity is a mean over directions, for the perfect lattice as it is at 0 K, whether or not that survives to this temperature.", "The force constants were fitted to the forces in 108 randomly displaced supercells, with Born charges found by perturbation theory with r²SCAN.", "The strongest bonds set the cubic forces' share, which says little of a loosely held atom.", "The carriers' medians are weighted by the heat that each mode carries, and that of the free path needn't be the product of the other two. These medians follow whichever modes still carry the heat, so more scattering can raise them.", "The carriers' speed along a direction is only its part that way, and the figures that name no direction are of the mean.", "Branches are counted from the lowest at each wavevector.", "The phonons' mesh has 3,249 wavevectors, and a listed mode's share of the heat is that of all its equivalent wavevectors together. The modes nearest Γ also stand for the longer waves that the mesh misses, so their shares, and those of the lowest frequencies, depend on the mesh. The four-phonon rates are sampled at random, so the lifetime and share of a mode that is scattered mostly that way can be far off.", "Tunnelling between branches is in the conductivity, and is left out of the shares of the heat and of the medians.", "The grains' walls are taken to scatter every phonon. The values by axis within one grain have the bulk crystal's tunnelling.", "Wavevectors q are in the reciprocal axes of the conventional cell.", "The remaining notes are on the crystal's structure and ground state.", "The gap in r²SCAN is typically 20 to 30% too narrow, by our tests."], "caution": "Some of these results are doubtful; see the notes after them.", "structure": {"cell": {"a": 3.976, "c": 19.862}, "sites": [["Na", "3a", 0, 0, 0], ["Y", "3b", 0, 0, 0.5], ["S", "6c", 0, 0, 0.2428]], "relaxed_in": "r²SCAN", "starting_structure": "a measured one from the Crystallography Open Database"}, "values": {"conductivity_W_per_m_K": 2.2, "conductivity_by_axis_W_per_m_K": {"a": 2.7, "b": 2.7, "c": 1.2}, "isotopically_pure_conductivity_W_per_m_K": 2.2, "conductivity_in_100_nm_grains_W_per_m_K": 1.9, "conductivity_by_axis_within_one_100_nm_grain_W_per_m_K": {"a": 2.4, "b": 2.4, "c": 0.88}, "frequency_below_which_heat_is_carried_in_100_nm_grains_cm-1": {"50%": 89, "90%": 178}, "percent_of_heat_by_the_lowest_three_branches_in_100_nm_grains": 83, "lattice_thermal_diffusivity_mm2_per_s": 1.2, "isochoric_heat_capacity_MJ_per_m3_K": 1.79, "heat_carriers": {"median_free_path_nm": 8.0, "median_speed_km_per_s": 2.7, "median_lifetime_ps": 2.9, "percent_of_heat_capacity_that_carries_half_the_heat": 2.9}, "heat_carriers_along_the_best_direction": {"median_speed_km_per_s": 2.1, "median_lifetime_ps": 2.7, "percent_of_heat_capacity_that_carries_half_the_heat": 2.1}, "heat_carriers_along_the_worst_direction": {"median_speed_km_per_s": 1.9, "median_lifetime_ps": 6.1, "percent_of_heat_capacity_that_carries_half_the_heat": 0.32}, "frequency_below_which_heat_is_carried_cm-1": {"50%": 82, "90%": 157}, "percent_of_heat_by_frequency_cm-1": {"0 to 25": 8, "25 to 50": 16, "50 to 75": 18, "75 to 100": 24, "100 to 125": 18, "125 to 150": 6, "150 to 175": 2, "175 to 200": 1, "200 to 225": 1, "225 to 250": 3, "over 250": 4}, "percent_of_heat_by_branch": {"1": 21, "2": 35, "3": 29, "4": 3, "5": 2, "6": 1, "7 to 12": 8}, "modes_that_carry_the_most_heat": [{"branch": 3, "at": "q = (1/19, 0, 0)", "equivalent_wavevectors": 6, "frequency_cm-1": 31, "speed_km_per_s": 6.0, "lifetime_ps": 14, "percent_of_heat": 3.6}, {"branch": 2, "at": "q = (1/19, 0, 1/3)", "equivalent_wavevectors": 6, "frequency_cm-1": 24, "speed_km_per_s": 3.1, "lifetime_ps": 48, "percent_of_heat": 3.0}, {"branch": 3, "at": "q = (0, 0, 1/3)", "equivalent_wavevectors": 2, "frequency_cm-1": 26, "speed_km_per_s": 4.6, "lifetime_ps": 34, "percent_of_heat": 2.1}, {"branch": 2, "at": "q = (1/19, 0, 0)", "equivalent_wavevectors": 6, "frequency_cm-1": 18, "speed_km_per_s": 3.6, "lifetime_ps": 16, "percent_of_heat": 1.5}, {"branch": 3, "at": "q = (0, 1/19, 1/3)", "equivalent_wavevectors": 6, "frequency_cm-1": 38, "speed_km_per_s": 5.0, "lifetime_ps": 8.2, "percent_of_heat": 1.4}, {"branch": 1, "at": "q = (1/19, 0, 1/3)", "equivalent_wavevectors": 6, "frequency_cm-1": 23, "speed_km_per_s": 3.0, "lifetime_ps": 22, "percent_of_heat": 1.4}, {"branch": 1, "at": "q = (0, 1/19, 1/3)", "equivalent_wavevectors": 6, "frequency_cm-1": 24, "speed_km_per_s": 3.1, "lifetime_ps": 21, "percent_of_heat": 1.4}, {"branch": 2, "at": "q = (2/19, 0, 1/3)", "equivalent_wavevectors": 6, "frequency_cm-1": 38, "speed_km_per_s": 3.1, "lifetime_ps": 26, "percent_of_heat": 1.3}], "heat_capacity_weighted_anharmonic_linewidth_percent_of_frequency": 4.3, "that_linewidth_without_four_phonon_scattering_percent": 2.4, "cubic_forces_at_classical_thermal_displacements_percent_of_harmonic": 28, "four_phonon_percent_of_heat_carrying_phonons_scattering": 19, "tunnelling_percent_of_conductivity": 7}, "ground_state": {"method": "r²SCAN", "program": "dft", "energy_above_hull_meV_per_atom": 0, "magnetic_order": "none"}, "notes_on_the_results": {"notes": ["The conductivity would be 32% higher without four-phonon scattering, and unchanged in the relaxation-time approximation.", "Our own correction for the longest sound waves, which phono3py's mesh samples poorly, gives 6% of the conductivity.", "Tunnelling isn't calculated again for the mean values without four-phonon scattering, with one isotope of each element and in grains, but is held at 0.15 W/(m K).", "By the fitted force constants, the lowest optical mode at Γ is 128 cm⁻¹, moving the atoms mostly perpendicular to c, with 79% of its kinetic energy on Na and 21% on Y; and the lowest mode of the waves that double the cell, at q = (0, 0, 3/2), is 51 cm⁻¹, moving the atoms mostly perpendicular to c, with 66% of its kinetic energy on Y and 34% on S.", "At 600 K its phonons are strongly damped. Heat then also shifts their frequencies, which is left out, and can change the value by a third or more.", "A separate calculation of its harmonic spectrum, by frozen waves, found no imaginary mode at its own wavevectors.", "The remaining notes are on the crystal's structure and ground state.", "Learned potentials relaxed some other structures of this formula and put them higher, and DFT didn't calculate them, so one may still be lower."]}, "run_times": {"this_property": ["Drawing of randomly displaced supercells: 1 s on 4 vCPUs (AMD EPYC).", "r²SCAN single point, 106 runs: from 6 s (16 atoms, 12 k-points) to 26 s (28 atoms, 16 k-points) on 4 vCPUs (AMD EPYC), summing to 26 min.", "r²SCAN single point, 6 runs: from 10 s (28 atoms, 18 k-points) to 15 s (32 atoms, 24 k-points) on 16 vCPUs (AMD EPYC), summing to 77 s.", "r²SCAN DFPT permittivity and Born charges with their ground state (4 atoms, 108 k-points, further k-points of its own for the field's response): 14 s on 4 vCPUs (AMD EPYC).", "phono3py and FourPhonon, phonon Boltzmann transport with three-phonon scattering and randomly sampled four-phonon processes, after a fit of force constants to given forces (4 atoms, 3,249 three-phonon q-points): 3.3 min on 16 vCPUs (AMD EPYC).", "Together these used 3.0 vCPU-hours."]}}